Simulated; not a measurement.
{"formula": "ZrTiSnO6", "space_group": "P4_2nm", "property": "refractive index and optical absorption", "method": {"name": "r²SCAN by independent particles, moved to HSE06's gap, without excitons, local fields, phonons or spin–orbit coupling", "program": "dft", "known_error": "In our tests on 54 crystals with direct gaps over 1.2 eV, it missed the refractive index measured below the gap by 3% on average, while Abbe numbers were about a quarter too high, and absorption near the edge was often only half the measured."}, "notes": ["The onsets share the error of HSE06's gap. In our tests on 25 oxides of early transition metals to which it gave 2 to 4 eV, HSE06 missed the measured gap, mostly an edge of absorption, by 0.4 eV on average, and was usually too wide.", "The remaining notes are on the crystal's structure and ground state.", "The gap in r²SCAN is typically 20 to 30% too narrow, by our tests."], "structure": {"cell": {"a": 4.747, "c": 9.418}, "sites": [["Zr", "2a", 0, 0, 0], ["Ti", "2a", 0, 0, 0.3313], ["Sn", "2a", 0, 0, 0.6669], ["O", "4c", 0.1888, 0.1888, 0.4948], ["O", "4c", 0.1922, 0.1922, 0.1763], ["O", "4c", 0.2048, 0.2048, 0.8312]], "relaxed_in": "r²SCAN", "starting_structure": "a calculated one from the Alexandria database"}, "values": {"refractive_index_at_long_wavelengths": 2.13, "electronic_permittivity": 4.53, "refractive_index_at_589_nm": 2.19, "refractive_index_at_589_nm_by_polarisation": {"across c": 2.15, "along c": 2.27}, "birefringence_at_long_wavelengths": 0.118, "birefringence_at_589_nm": 0.123, "abbe_number": 26, "onset_of_direct_absorption_at_1_per_μm_eV": 4.47, "onset_above_band_gap_eV": 0.77, "onset_of_direct_absorption_at_10_per_μm_eV": 4.86, "direct_absorption_at_589_nm_per_μm": 0, "efficiency_of_an_ideal_solar_cell_0.5_μm_thick_by_direct_absorption_percent": 0.0}, "ground_state": {"method": "r²SCAN", "program": "dft", "energy_above_hull_meV_per_atom": 62, "magnetic_order": "none"}, "notes_on_the_results": {"notes": ["Every transition is moved up by 1.19 eV, which makes the least direct gap 3.70 eV, as in HSE06. That is also its band gap.", "The transition across r²SCAN's least direct gap, at Γ, is forbidden or nearly so: its Kane energy 2|p|²/m is under 0.01 eV. The first transition at that point whose mean Kane energy is 1 eV or more lies 1.84 eV higher.", "Direct absorption that is under 1 per μm, but can still matter in a thick piece, begins at the least direct gap of 3.70 eV.", "Some polarisation reaches 1 per μm at 4.43 eV, and at 4.67 eV all of them do, a spread of 0.24 eV. By axis, it is first reached at 4.43 eV across c and 4.67 eV along c.", "Up to 11 eV, the mean ε₂, smoothed by 0.1 eV, has peaks of 6.5 at 5.5 eV and 5.9 at 8.1 eV."]}, "run_times": {"this_property": ["HSE06 single point with band energies (18 atoms, 75 k-points, bands at 4 k-points): 30 s on 16 vCPUs (AMD EPYC).", "r²SCAN single point with independent-particle optics (18 atoms, 72 k-points, 143 bands, k·p interpolation between the k-points): 73 s on 4 vCPUs (AMD EPYC).", "r²SCAN single point with independent-particle optics (18 atoms, 72 k-points, 1 k-point for the optics, 48 empty bands): 25 s on 4 vCPUs (AMD EPYC).", "Together these used 15 vCPU-minutes."]}}